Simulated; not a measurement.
{"formula": "Ag3RuBr8", "space_group": "C222", "property": "band gap", "method": {"name": "HSE06, without phonons or spin–orbit coupling", "program": "dft", "known_error": "In our tests HSE06 left no gap in two magnets that are measured to have one of about 1 eV or more."}, "notes": ["The calculation keeps the crystal's symmetry, so it could miss a gap that needs orbitals or charges to order, or atoms to pair.", "Spin–orbit coupling, which is left out, can open a gap in a partly filled 4d or 5d shell.", "The remaining notes are on the crystal's structure and ground state.", "Without a U, r²SCAN+rVV10 can turn an insulating oxide or halide with moments into a metal.", "r²SCAN+rVV10 can give a metal moments that are too large, or that the real one lacks, and can choose the wrong order."], "caution": "Some of these results are doubtful; see the notes after them.", "structure": {"cell": {"a": 7.457, "b": 10.895, "c": 8.025}, "sites": [["Ag", "2a", 0, 0, 0], ["Ag", "4k", 0.25, 0.25, 0.7582], ["Ru", "2d", 0, 0, 0.5], ["Br", "4g", 0, 0.2432, 0], ["Br", "4h", 0, 0.2304, 0.5], ["Br", "8l", 0.2381, -0.0037, 0.7158]], "relaxed_in": "r²SCAN+rVV10", "starting_structure": "a calculated one from the Alexandria database"}, "values": {"band_gap_eV": 0.0}, "ground_state": {"method": "r²SCAN+rVV10", "program": "dft", "energy_above_hull_meV_per_atom": 12, "band_gap_eV": 0.0, "magnetic_order": "antiferromagnetic"}, "notes_on_the_results": {"notes": ["HSE06's state is the lower of two that were found with the d or f orbitals filled differently, by 1 meV per atom.", "The remaining notes are on the crystal's structure and ground state.", "The ground state leaves out spin–orbit coupling, which is strong on Ru, and can change or remove the moments, and with them the order and any gap."]}, "run_times": {"this_property": ["HSE06 single point with band energies, 2 runs (24 atoms, 24 k-points, bands at 8 k-points, spin-polarised): 2.6 to 5.2 min each on 32 vCPUs (Intel Xeon).", "PBEsol+U single point, 6 runs (24 atoms, 4 k-points, spin-polarised): 15 to 32 s each on 4 vCPUs (Intel Xeon), summing to 2.4 min.", "PBEsol+U search for the lowest filling of the orbitals (24 atoms, 4 k-points, spin-polarised, light settings): 3.4 min on 4 vCPUs (Intel Xeon).", "Together these used 4.5 vCPU-hours."]}}